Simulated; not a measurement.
{"material": "amorphous SiO₂/largely crystalline HfO₂ with an oxide layer of 75% Eu and 25% U", "family": "dipole layers between amorphous silica and largely crystalline hafnia", "design": {"dopant": "Eu", "codopant": "U", "share": 25}, "added_cations_1e14_per_cm2": {"Eu": 5.44, "U": 1.81}, "method": "Learned potentials made this structure. NEP89 quenched the two films, and PET-MAD relaxed them, and then, with every mass set to 25 u, melted the middle of the stack at 5000 K, held it at 3200 K for 4.5 ps, cooled it to 1400 K in 9 ps and then to 100 K, and relaxed it. r²SCAN in VASP at 420 eV (PAW, Γ point, dipole correction) then relaxed it for up to 12 steps, towards 0.12 eV/Å. Atoms tagged 0 stayed where the potentials put them, and those tagged 2 moved as one body. A threshold shift is the vacuum step of a blank, which is the same stack with a layer of HfO₂, less this stack's. The learned potential is poor for open 4f shells, so it melted Y in place of Eu, and only the DFT relaxation tells the two apart. There Eu is trivalent, with its 4f electrons held in the core, so their levels are left out of the gap. Our DFT code has no PAW file of Eu, Gd or Yb with 4f in the core, so VASP calculated these cells. The undoped ones are our DFT code's.", "check_against_measurements": "This method missed its check: for six elements, differences between mean shifts were 0.32 V off, where 0.25 was allowed and predicting no change gives 0.44. That supports a large change's direction, and not its size. The other quantities are unchecked. No measured shift was compared for Eu. No measured shift was compared for U.", "limits": "There is no silicon channel, gate metal or fixed charge, and the layer was put at the interface by hand. The potentials have no explicit long-range electrostatics. PET-MAD's energies favour large dipoles more than r²SCAN's do, so it probably exaggerates differences between layers. The slab's free faces can set its gap. The melt's height is fixed by an assumed volume for each oxide, which the added thickness mostly repeats.", "note": "This is one small glass. Its step scatters from glass to glass by 0.6 to 1.2 V, depending on the layer, so only the mean of many is a prediction. A state's shares are of its weight inside VASP's PAW spheres, and another division would give other shares.", "zero_of_the_shifts": "The blank only adds HfO₂ to HfO₂, which should shift nothing, yet its vacuum step lies 0.26 ± 0.05 V from that of the stack with no layer, for an unknown cause. So the zero of these shifts is unsure by about that much, and those from the blank were mostly more negative than the measured ones.", "threshold_shift_of_all_cells_V": {"mean": -0.337, "standard_error": 0.071, "cells": 123, "mean_from_the_stack_with_no_layer": -0.099}, "r2SCAN": {"vacuum_step_hafnia_less_silica_eV": -2.342, "slab_gap_eV": 1.85, "highest_filled_state_shares": {"Si": 0.0, "O": 0.87, "Hf": 0.01, "Eu": 0.08, "U": 0.04}, "lowest_empty_state_shares": {"Si": 0.0, "O": 0.02, "Hf": 0.0, "Eu": 0.01, "U": 0.97}, "threshold_shift_V": 0.037, "largest_force_left_eV_per_angstrom": 0.096, "dopants": {"Eu": {"effective_coordination_number": 5.69, "oxygen_bond_angstrom": 2.34, "share_of_its_oxygens_on_Si": 0.43, "share_of_its_oxygens_on_Hf": 0.5}, "U": {"effective_coordination_number": 4.97, "oxygen_bond_angstrom": 2.04, "share_of_its_oxygens_on_Si": 0.42, "share_of_its_oxygens_on_Hf": 0.25}}, "Si_O_Si_bridges": 41, "oxygens_on_one_Si": 14, "O_O_bonds": 0}, "structure_from_the_learned_potentials": {"cell_angstrom": [10.5, 10.5, 30.0], "elements": "Si O Si Si Si O O Si O O Si O O O O O Si O Si O O O O Si O Si Si O O O O Si O O O Si Si Si O O O Si Si Si Si O Si O O O O O O Si O O Si O O O O O O O O O Si O O Si O O Hf Hf O O O O Hf O Hf O O O O O O O Hf O O O O Hf Hf O O O Hf Hf O O Hf Hf O O O Hf O O O O O O O Hf Hf O Hf O O O O O O O O Hf O Hf O Hf Hf O O Hf O Hf O Hf O Hf Hf O O O O O Eu U O O Eu U Eu O O O O O O O O O Eu Eu Eu", "tags": "00010100000110000111010101100011010000111011011010101100001101001110101121222121112211121121222212212221221122112221221111221112121121122122111111111111111111111111111", "positions_angstrom": [[4.517, 4.554, 6.363], [3.075, 4.313, 7.056], [4.161, 9.939, 6.38], [7.999, 6.926, 11.803], [8.043, 7.101, 6.445], [4.157, 0.49, 10.411], [4.951, 3.144, 5.706], [3.866, 0.668, 8.861], [1.1, 3.578, 8.723], [8.564, 9.489, 8.811], [5.426, 1.963, 6.723], [10.25, 9.425, 10.647], [9.45, 4.271, 15.463], [9.339, 2.092, 8.451], [1.422, 2.11, 6.615], [8.844, 5.83, 5.849], [1.598, 0.598, 7.196], [10.439, 2.874, 13.228], [3.48, 0.288, 11.872], [8.076, 0.344, 11.18], [9.036, 8.365, 6.507], [4.668, 4.225, 11.566], [6.899, 2.22, 7.289], [6.004, 1.849, 17.016], [2.257, 0.732, 8.675], [5.428, 5.656, 11.312], [8.631, 9.563, 10.416], [7.51, 6.721, 7.943], [4.508, 1.939, 8.077], [8.569, 0.456, 6.554], [0.972, 5.229, 12.56], [0.337, 6.703, 12.673], [5.689, 4.797, 7.47], [2.136, 3.21, 11.625], [2.621, 10.382, 6.16], [6.006, 6.187, 8.242], [9.541, 4.578, 6.564], [8.461, 1.982, 7.07], [5.573, 8.413, 14.322], [5.466, 6.017, 9.738], [10.436, 7.174, 14.203], [9.264, 9.726, 7.344], [3.591, 3.281, 12.401], [0.648, 3.733, 11.991], [1.624, 3.633, 7.17], [1.252, 7.953, 12.167], [0.64, 9.479, 11.987], [5.227, 0.574, 5.908], [7.032, 5.649, 11.639], [0.638, 4.596, 6.305], [1.184, 2.87, 15.667], [5.017, 7.252, 7.521], [9.55, 6.517, 11.701], [4.443, 8.046, 13.263], [9.304, 4.631, 8.198], [4.519, 5.859, 5.372], [5.155, 7.275, 5.895], [0.322, 10.137, 7.389], [5.914, 2.77, 15.701], [4.056, 9.44, 12.519], [6.736, 7.377, 5.511], [10.097, 9.828, 13.198], [4.384, 8.617, 5.473], [4.37, 9.854, 8.019], [7.775, 8.216, 10.873], [10.081, 3.558, 10.727], [10.255, 2.956, 14.917], [8.979, 3.137, 6.048], [9.288, 1.693, 15.225], [10.008, 3.449, 9.083], [3.929, 1.682, 12.613], [6.475, 0.328, 16.77], [3.879, 2.83, 23.108], [2.093, 4.228, 20.515], [9.122, 1.419, 22.623], [3.881, 1.458, 24.582], [2.131, 3.948, 22.806], [3.974, 7.119, 16.958], [0.38, 2.834, 23.103], [3.361, 4.325, 16.864], [4.031, 1.678, 19.653], [3.713, 5.562, 20.079], [5.627, 1.42, 22.622], [3.876, 6.718, 24.553], [8.987, 0.81, 19.365], [4.033, 3.275, 20.98], [7.375, 8.87, 21.01], [2.134, 9.205, 22.794], [5.487, 5.108, 20.914], [3.826, 0.178, 21.037], [7.379, 4.279, 24.627], [9.956, 3.366, 18.424], [3.876, 4.276, 24.628], [0.382, 8.088, 23.074], [5.627, 5.426, 24.192], [9.128, 3.945, 22.811], [7.318, 2.487, 17.775], [3.885, 9.514, 24.612], [9.132, 0.164, 24.2], [0.149, 7.163, 19.117], [5.627, 3.946, 22.816], [0.381, 4.278, 24.621], [7.382, 8.085, 23.078], [3.962, 7.259, 18.963], [0.378, 6.718, 24.546], [5.625, 6.673, 22.6], [3.946, 8.222, 20.922], [7.517, 7.09, 18.256], [5.636, 9.203, 22.797], [2.131, 6.678, 22.596], [0.394, 6.891, 17.204], [5.339, 8.774, 18.69], [7.376, 1.46, 24.584], [0.383, 9.516, 24.612], [0.381, 1.459, 24.573], [9.195, 9.726, 20.534], [3.883, 8.086, 23.076], [7.376, 6.718, 24.555], [8.154, 4.05, 18.77], [1.169, 5.48, 19.345], [8.935, 5.994, 19.25], [7.419, 5.256, 17.328], [9.123, 6.674, 22.597], [7.386, 9.515, 24.618], [6.016, 6.445, 19.514], [3.012, 9.807, 16.059], [0.312, 8.281, 20.921], [2.131, 5.426, 24.185], [2.124, 8.189, 19.005], [7.376, 2.832, 23.109], [0.509, 0.221, 20.773], [7.298, 4.074, 15.15], [9.129, 5.426, 24.187], [0.521, 3.066, 21.009], [7.748, 10.169, 14.503], [5.634, 0.164, 24.201], [2.135, 1.422, 22.621], [0.418, 1.716, 19.349], [9.131, 9.203, 22.795], [2.134, 0.164, 24.198], [5.857, 0.9, 19.729], [2.168, 9.586, 20.512], [5.566, 9.658, 20.521], [2.428, 0.516, 19.035], [6.99, 3.937, 20.453], [0.415, 0.935, 17.509], [2.215, 2.977, 18.975], [3.458, 3.957, 13.851], [2.406, 1.246, 16.735], [3.824, 5.436, 15.329], [4.776, 6.877, 12.154], [1.855, 0.062, 11.862], [8.456, 1.26, 13.087], [8.761, 8.531, 14.686], [8.812, 0.514, 17.071], [3.244, 7.386, 14.171], [1.884, 5.771, 15.464], [5.776, 5.41, 14.889], [9.036, 8.573, 18.861], [7.556, 3.195, 13.504], [7.805, 7.371, 13.369], [4.486, 1.817, 17.652], [7.405, 8.053, 16.529], [10.006, 9.283, 15.992], [1.619, 8.032, 15.728], [5.207, 9.072, 16.285], [1.009, 4.635, 17.149]]}, "structure_after_r2SCAN": {"cell_angstrom": [10.5, 10.5, 30.0], "elements": "Si O Si Si Si O O Si O O Si O O O O O Si O Si O O O O Si O Si Si O O O O Si O O O Si Si Si O O O Si Si Si Si O Si O O O O O O Si O O Si O O O O O O O O O Si O O Si O O Hf Hf O O O O Hf O Hf O O O O O O O Hf O O O O Hf Hf O O O Hf Hf O O Hf Hf O O O Hf O O O O O O O Hf Hf O Hf O O O O O O O O Hf O Hf O Hf Hf O O Hf O Hf O Hf O Hf Hf O O O O O Eu U O O Eu U Eu O O O O O O O O O Eu Eu Eu", "tags": "00010100000110000111010101100011010000111011011010101100001101001110101121222121112211121121222212212221221122112221221111221112121121122122111111111111111111111111111", "positions_angstrom": [[4.517, 4.554, 6.363], [3.075, 4.313, 7.056], [4.161, 9.939, 6.38], [8.18, 6.886, 11.811], [8.043, 7.101, 6.445], [4.216, 0.514, 10.397], [4.951, 3.144, 5.706], [3.866, 0.668, 8.861], [1.1, 3.578, 8.723], [8.564, 9.489, 8.811], [5.426, 1.963, 6.723], [10.367, 9.444, 10.592], [9.771, 4.231, 15.507], [9.339, 2.092, 8.451], [1.422, 2.11, 6.615], [8.844, 5.83, 5.849], [1.598, 0.598, 7.196], [10.653, 2.847, 13.215], [3.605, 0.267, 11.869], [8.203, 0.356, 11.185], [9.036, 8.365, 6.507], [4.848, 4.176, 11.558], [6.899, 2.22, 7.289], [6.366, 1.877, 17.065], [2.257, 0.732, 8.675], [5.588, 5.616, 11.302], [8.731, 9.566, 10.412], [7.51, 6.721, 7.943], [4.508, 1.939, 8.077], [8.569, 0.456, 6.554], [1.166, 5.19, 12.457], [0.542, 6.662, 12.576], [5.689, 4.797, 7.47], [2.308, 3.153, 11.601], [2.621, 10.382, 6.16], [6.006, 6.187, 8.242], [9.541, 4.578, 6.564], [8.461, 1.982, 7.07], [5.902, 8.517, 14.177], [5.516, 6.02, 9.75], [10.708, 7.122, 14.135], [9.264, 9.726, 7.344], [3.759, 3.245, 12.389], [0.81, 3.685, 11.936], [1.624, 3.633, 7.17], [1.438, 7.915, 12.044], [0.792, 9.428, 11.908], [5.227, 0.574, 5.908], [7.204, 5.627, 11.566], [0.638, 4.596, 6.305], [1.475, 2.811, 15.603], [5.017, 7.252, 7.521], [9.732, 6.499, 11.634], [4.706, 8.066, 13.228], [9.304, 4.631, 8.198], [4.519, 5.859, 5.372], [5.155, 7.275, 5.895], [0.322, 10.137, 7.389], [6.238, 2.787, 15.741], [4.207, 9.399, 12.447], [6.736, 7.377, 5.511], [10.248, 9.7, 13.145], [4.384, 8.617, 5.473], [4.37, 9.854, 8.019], [7.924, 8.226, 10.964], [10.169, 3.51, 10.739], [10.53, 2.91, 14.902], [8.979, 3.137, 6.048], [9.575, 1.649, 15.243], [10.008, 3.449, 9.083], [4.079, 1.641, 12.633], [6.773, 0.344, 16.806], [4.323, 2.666, 23.097], [2.502, 4.08, 20.512], [9.566, 1.256, 22.612], [4.325, 1.294, 24.572], [2.576, 3.784, 22.795], [4.307, 7.029, 16.975], [0.824, 2.67, 23.093], [3.61, 4.243, 16.837], [4.456, 1.486, 19.716], [4.112, 5.379, 20.053], [6.072, 1.256, 22.611], [4.321, 6.554, 24.543], [9.359, 0.724, 19.45], [4.449, 3.109, 20.991], [7.822, 8.694, 21.015], [2.578, 9.041, 22.783], [5.883, 4.917, 20.922], [4.276, -0.027, 21.085], [7.824, 4.115, 24.616], [10.262, 3.298, 18.529], [4.32, 4.112, 24.618], [0.827, 7.924, 23.064], [6.072, 5.262, 24.181], [9.572, 3.781, 22.801], [7.678, 2.522, 17.799], [4.33, 9.35, 24.602], [9.577, -0.0, 24.189], [0.532, 7.052, 19.176], [6.072, 3.782, 22.806], [0.826, 4.115, 24.61], [7.826, 7.921, 23.068], [4.402, 7.07, 18.981], [0.823, 6.554, 24.535], [6.069, 6.509, 22.589], [4.414, 8.039, 20.895], [7.869, 7.11, 18.296], [6.081, 9.039, 22.786], [2.576, 6.514, 22.585], [0.758, 6.813, 17.27], [5.94, 8.478, 18.703], [7.821, 1.296, 24.573], [0.828, 9.352, 24.602], [0.826, 1.295, 24.563], [9.629, 9.623, 20.569], [4.328, 7.922, 23.065], [7.821, 6.555, 24.544], [8.505, 4.066, 18.817], [1.505, 5.364, 19.456], [9.279, 5.972, 19.29], [7.817, 5.288, 17.327], [9.568, 6.511, 22.586], [7.83, 9.351, 24.607], [6.421, 6.182, 19.511], [3.417, 9.833, 16.104], [0.743, 8.166, 20.936], [2.575, 5.262, 24.174], [2.573, 8.029, 19.037], [7.821, 2.668, 23.099], [0.947, 0.089, 20.734], [7.606, 4.137, 15.275], [9.573, 5.262, 24.176], [0.944, 2.928, 21.042], [8.07, 10.102, 14.612], [6.079, 0.0, 24.19], [2.58, 1.258, 22.61], [0.74, 1.64, 19.396], [9.576, 9.039, 22.784], [2.579, 0.0, 24.188], [6.257, 0.663, 19.701], [2.604, 9.454, 20.499], [6.006, 9.45, 20.536], [2.923, 0.34, 19.042], [7.421, 3.78, 20.514], [0.809, 0.901, 17.562], [2.56, 2.829, 18.994], [3.682, 3.933, 13.838], [2.82, 1.338, 16.752], [4.095, 5.405, 15.308], [4.974, 6.822, 12.194], [1.982, 0.038, 11.89], [8.592, 1.309, 13.104], [9.082, 8.457, 14.656], [9.155, 0.387, 17.102], [3.574, 7.426, 14.239], [2.188, 5.735, 15.418], [6.056, 5.439, 14.975], [9.468, 8.529, 18.87], [7.854, 3.329, 13.595], [8.069, 7.224, 13.416], [4.898, 1.91, 17.783], [7.848, 8.03, 16.526], [10.386, 9.218, 15.937], [1.98, 8.065, 15.825], [5.573, 9.026, 16.235], [1.291, 4.551, 17.159]]}, "run_times": ["melt and quench of 2 cells with the learned potential PET-MAD, 64 runs (167 atoms): 3,577 to 6,317 s each on 4 vCPUs (AMD EPYC, Intel Xeon).", "r²SCAN relaxation in VASP, 128 runs (167 atoms): 1,064 to 16,756 s each on 16 vCPUs (AMD EPYC, Intel Xeon).", "HSE06 single point in VASP, 4 runs (167 atoms): 1,799 to 2,546 s each on 16 vCPUs (AMD EPYC)."]}